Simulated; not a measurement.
{"formula": "W2CrRh9", "space_group": "P4/mmm", "property": "Bader charges", "method": {"name": "r²SCAN, with Bader's analysis of the density", "program": "our DFT code", "known_error": "In our tests on over 100 crystals, our DFT code's and VASP's mean charges of an element differed by 0.01 e in the median, and by about 0.3 e at most, in perchlorates, where our DFT code's match a calculation with all the electrons."}, "notes": ["A Bader charge is not an oxidation state: in a salt it's usually smaller, and in an alloy it also counts how the atoms share the space.", "Our own script averages the atoms' charges, and gives any maximum of the density on a bond between two like atoms of a non-metal or metalloid to those atoms.", "Electrons between the atoms, as in an electride, count as an atom's unless the density has a maximum there.", "The values leave out spin–orbit coupling.", "The remaining notes are on the crystal's structure and ground state.", "r²SCAN puts the magnetic metals Cr, Fe and Co too low in energy beside many of their compounds, so one that has been made can seem unstable, most of all where that element is among its competing phases.", "r²SCAN can give a metal moments that are too large, or that the real one lacks, and can choose the wrong order."], "caution": "The crystal's structure or ground state is in some doubt; see the notes after the results.", "values": {"mean_charges_e": {"W": 1.14, "Cr": 0.99, "Rh": -0.36}, "mean_basin_volumes_Å3": {"W": 12.9, "Cr": 10.1, "Rh": 14.6}}, "structure": {"cell": {"a": 3.827, "c": 11.445}, "sites": [["W", "2g", 0, 0, 0.3278], ["Cr", "1a", 0, 0, 0], ["Rh", "1c", 0.5, 0.5, 0], ["Rh", "2e", 0, 0.5, 0.5], ["Rh", "2h", 0.5, 0.5, 0.3347], ["Rh", "4i", 0, 0.5, 0.1695]], "relaxed_in": "r²SCAN", "starting_structure": "a calculated one from the Alexandria database"}, "ground_state": {"method": "r²SCAN", "program": "our DFT code", "energy_above_hull_meV_per_atom": 15, "magnetic_order": "ferromagnetic", "kind_of_order_is_decided_in_this_method": false}, "notes_on_the_results": {"notes": ["The remaining notes are on the crystal's structure and ground state.", "The magnetic order is undecided, since the lowest states are too close to rank with confidence."]}, "run_times": {"this_property": ["Our DFT code, r²SCAN single point with Bader charges (12 atoms, 648 k-points, spin-polarised): 55 s on 16 vCPUs (Intel Xeon)."]}}